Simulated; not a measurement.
{"material": "amorphous SiO₂/largely crystalline HfO₂ with an oxide layer of 75% Tc and 25% Be", "family": "dipole layers between amorphous silica and largely crystalline hafnia", "design": {"dopant": "Be", "codopant": "Tc", "share": 75}, "added_cations_1e14_per_cm2": {"Be": 1.81, "Tc": 5.44}, "method": "Learned potentials made this structure. NEP89 quenched the two films, and PET-MAD relaxed them, and then, with every mass set to 25 u, melted the middle of the stack at 5000 K, held it at 3200 K for 4.5 ps, cooled it to 1400 K in 9 ps and then to 100 K, and relaxed it. r²SCAN at 500 eV (PAW, Γ point, dipole correction) then relaxed it for up to 12 steps, towards 0.12 eV/Å. Atoms tagged 0 stayed where the potentials put them, and those tagged 2 moved as one body. The undoped stacks' and crystalline oxides' values were calculated beforehand in the DFT code, with the same PAW files. A threshold shift is the vacuum step of a blank, which is the same stack with a layer of HfO₂, less this stack's. In trials with Tc alone, no chain of bonds joined the silica to the hafnia in 8 of 11 cells. The shift of such a cell is that of two separate faces with the oxide between them, and not of a bonded gate stack.", "check_against_measurements": "This method missed its check: for six elements, differences between mean shifts were 0.32 V off, where 0.25 was allowed and predicting no change gives 0.44. That supports a large change's direction, and not its size. The other quantities are unchecked. No measured shift was compared for Be. No measured shift was compared for Tc.", "limits": "There is no silicon channel, gate metal or fixed charge, and the layer was put at the interface by hand. The potentials have no explicit long-range electrostatics. PET-MAD's energies favour large dipoles more than r²SCAN's do, so it probably exaggerates differences between layers. The slab's free faces can set its gap. The melt's height is fixed by an assumed volume for each oxide, which the added thickness mostly repeats.", "note": "This is one small glass. Its step scatters from glass to glass by 0.6 to 1.2 V, depending on the layer, so only the mean of many is a prediction. A state's shares are as the DFT code divides it among the atoms, and another division would give other shares.", "zero_of_the_shifts": "The blank only adds HfO₂ to HfO₂, which should shift nothing, yet its vacuum step lies 0.26 ± 0.05 V from that of the stack with no layer, for an unknown cause. So the zero of these shifts is unsure by about that much, and those from the blank were mostly more negative than the measured ones.", "left_out_of_the_mean_because": "the gap was under 0.2 eV", "r2SCAN": {"vacuum_step_hafnia_less_silica_eV": -3.038, "slab_gap_eV": 0.001, "highest_filled_state_shares": {"Si": 0.02, "O": 0.72, "Hf": 0.01, "Tc": 0.24, "Be": 0.0}, "lowest_empty_state_shares": {"Si": 0.02, "O": 0.64, "Hf": 0.02, "Tc": 0.33, "Be": 0.0}, "threshold_shift_V": 1.254, "largest_force_left_eV_per_angstrom": 0.246, "dopants": {"Be": {"effective_coordination_number": 3.36, "oxygen_bond_angstrom": 1.586, "share_of_its_oxygens_on_Si": 0.43, "share_of_its_oxygens_on_Hf": 0.57}, "Tc": {"effective_coordination_number": 4.38, "oxygen_bond_angstrom": 1.776, "share_of_its_oxygens_on_Si": 0.03, "share_of_its_oxygens_on_Hf": 0.72}}, "Si_O_Si_bridges": 44, "oxygens_on_one_Si": 8, "O_O_bonds": 0}, "structure_from_the_learned_potentials": {"cell_angstrom": [10.5, 10.5, 31.0], "elements": "Si Si Si O O Si O Si O O O O O Si O Si O Si O O O Si O O Si O O O O O Si Si Si O Si Si O Si O O O O Si O Si O O O O O Si Si O O O Si Si O O O Si O O Si O O O O O O O O O O Hf O Hf Hf Hf O O Hf O O O O O O Hf Hf O Hf Hf O O Hf Hf O O Hf Hf Hf O O O Hf O Hf O Hf Hf O O O O O Hf O O Hf O O O O O O O O O O Hf O O O O O Hf O O Hf O O O Hf Tc O O O O O Be O O O O Be O O Tc O O O Tc O O O O Tc O O O Tc Tc O O", "tags": "0111111110000101010111011111001000110011111001111100000000010000100101112111222211211221122121221212212121112212111211221111212112112221212222211111111111111111111111111111111", "positions_angstrom": [[6.223, 4.49, 6.423], [7.55, 3.168, 8.877], [8.963, 3.972, 12.434], [4.841, 4.687, 12.58], [9.07, 7.456, 12.731], [1.082, 4.889, 11.228], [0.856, 4.734, 9.592], [0.126, 7.716, 12.361], [2.56, 4.534, 11.544], [4.187, 0.811, 5.773], [7.568, 8.087, 5.874], [6.368, 3.982, 7.951], [7.666, 4.291, 5.675], [4.065, 8.746, 11.515], [9.73, 7.758, 7.355], [4.405, 1.085, 11.921], [4.166, 2.169, 7.967], [7.149, 1.843, 11.356], [9.373, 4.705, 7.61], [8.322, 2.508, 12.233], [3.519, 2.264, 12.478], [0.643, 7.116, 15.214], [4.89, 8.663, 6.228], [3.441, 8.273, 18.133], [7.892, 6.703, 11.923], [5.424, 6.241, 10.4], [7.709, 7.469, 10.504], [7.672, 0.556, 10.513], [3.679, 10.112, 8.066], [10.27, 10.38, 7.083], [7.638, 0.372, 8.902], [9.988, 9.17, 8.097], [6.169, 7.696, 6.683], [6.127, 0.39, 8.248], [6.213, 7.575, 9.877], [5.135, 6.141, 12.051], [9.416, 6.224, 5.326], [9.2, 7.764, 5.821], [0.743, 6.434, 11.622], [8.146, 3.158, 16.275], [4.059, 7.357, 12.358], [0.317, 8.982, 11.385], [1.397, 9.527, 10.26], [8.571, 9.499, 8.774], [10.389, 3.931, 8.622], [5.388, 8.813, 10.545], [8.086, 1.767, 8.15], [9.051, 3.52, 9.542], [2.769, 8.734, 10.556], [0.749, 7.984, 13.869], [9.216, 4.729, 5.979], [3.746, 9.859, 6.446], [6.428, 7.874, 8.307], [5.076, 3.48, 5.818], [2.205, 9.547, 5.906], [0.645, 10.102, 5.75], [0.906, 2.618, 6.08], [0.977, 9.071, 8.717], [0.717, 1.18, 5.278], [6.647, 2.887, 10.202], [3.995, 2.358, 6.347], [5.842, 6.102, 6.385], [2.51, 2.918, 5.954], [4.596, 0.791, 8.729], [4.394, 0.973, 10.286], [0.59, 2.769, 7.7], [10.373, 3.712, 5.404], [4.028, 10.078, 12.446], [10.183, 8.895, 5.055], [6.516, 6.72, 12.76], [5.962, 1.383, 12.328], [1.437, 0.623, 10.277], [9.792, 4.65, 24.123], [0.045, 3.943, 12.075], [8.23, 5.059, 20.39], [10.47, 4.258, 17.345], [1.043, 0.515, 24.416], [6.292, 8.423, 25.513], [2.788, 3.177, 25.515], [6.292, 9.897, 24.124], [0.789, 1.884, 20.247], [4.282, 1.953, 18.625], [6.291, 1.925, 23.93], [10.301, 4.7, 20.16], [4.586, 8.639, 22.045], [4.54, 1.88, 25.888], [1.042, 1.885, 25.888], [3.429, 5.498, 17.578], [6.178, 2.22, 21.87], [9.791, 3.179, 25.516], [2.793, 9.9, 24.13], [9.656, 7.562, 21.858], [6.288, 3.176, 25.515], [6.33, 6.231, 20.306], [1.042, 7.133, 25.889], [9.795, 8.428, 25.517], [6.334, 7.56, 21.804], [2.792, 1.927, 23.93], [8.96, 2.933, 20.816], [4.541, 0.513, 24.415], [4.539, 5.762, 24.409], [9.752, 8.053, 18.235], [6.295, 7.174, 23.926], [9.108, 7.044, 19.89], [8.037, 1.88, 25.887], [10.117, 4.0, 15.416], [1.79, 0.044, 16.416], [2.464, 2.422, 21.784], [8.042, 7.13, 25.882], [1.041, 5.766, 24.413], [2.781, 7.416, 21.722], [1.038, 4.327, 25.942], [9.696, 0.226, 21.006], [1.2, 0.74, 22.333], [6.706, 3.942, 21.168], [4.54, 4.321, 25.936], [0.946, 3.427, 18.858], [5.723, 1.224, 20.194], [9.798, 1.929, 23.932], [2.792, 8.426, 25.515], [4.349, 3.25, 21.849], [4.655, 0.618, 22.282], [5.019, 3.736, 18.968], [0.4, 9.513, 18.736], [8.04, 4.323, 25.938], [6.048, 9.029, 20.18], [9.794, 9.9, 24.129], [0.901, 8.551, 21.492], [8.025, 1.296, 22.408], [6.291, 4.647, 24.123], [1.225, 10.292, 20.367], [8.03, 8.59, 22.069], [4.543, 7.128, 25.882], [2.79, 7.177, 23.928], [9.802, 7.179, 23.929], [4.798, 10.263, 18.588], [8.04, 5.762, 24.411], [5.91, 7.584, 17.739], [2.788, 4.649, 24.127], [8.041, 0.512, 24.415], [4.544, 9.57, 25.94], [8.04, 9.572, 25.941], [1.044, 9.575, 25.945], [4.647, 4.935, 20.572], [0.314, 0.844, 16.38], [10.007, 7.487, 16.335], [3.328, 6.458, 20.104], [1.104, 6.032, 22.195], [0.682, 5.543, 14.9], [5.952, 4.734, 16.315], [0.905, 4.691, 21.316], [2.075, 7.397, 16.045], [7.998, 9.217, 18.296], [4.532, 6.081, 22.325], [6.202, 9.865, 16.421], [3.658, 3.775, 12.235], [10.429, 1.688, 17.842], [7.625, 4.37, 18.525], [4.626, 10.1, 20.702], [0.627, 3.28, 22.267], [9.569, 10.259, 16.056], [3.004, 9.183, 20.435], [6.253, 9.201, 17.947], [1.01, 6.789, 18.53], [8.253, 5.961, 22.23], [2.565, 2.605, 17.996], [8.801, 4.305, 14.023], [2.557, 6.926, 17.714], [0.379, 2.123, 15.145], [5.857, 2.059, 17.217], [3.143, 1.055, 20.236], [9.813, 1.811, 21.808], [6.763, 3.591, 17.196], [8.272, 5.164, 11.602], [2.288, 4.053, 20.49]]}, "structure_after_r2SCAN": {"cell_angstrom": [10.5, 10.5, 31.0], "elements": "Si Si Si O O Si O Si O O O O O Si O Si O Si O O O Si O O Si O O O O O Si Si Si O Si Si O Si O O O O Si O Si O O O O O Si Si O O O Si Si O O O Si O O Si O O O O O O O O O O Hf O Hf Hf Hf O O Hf O O O O O O Hf Hf O Hf Hf O O Hf Hf O O Hf Hf Hf O O O Hf O Hf O Hf Hf O O O O O Hf O O Hf O O O O O O O O O O Hf O O O O O Hf O O Hf O O O Hf Tc O O O O O Be O O O O Be O O Tc O O O Tc O O O O Tc O O O Tc Tc O O", "tags": "0111111110000101010111011111001000110011111001111100000000010000100101112111222211211221122121221212212121112212111211221111212112112221212222211111111111111111111111111111111", "positions_angstrom": [[6.223, 4.49, 6.423], [7.559, 3.211, 8.882], [9.249, 3.921, 12.415], [4.896, 4.806, 12.69], [9.28, 7.493, 12.716], [1.263, 4.854, 11.06], [0.966, 4.711, 9.47], [0.311, 7.663, 12.207], [2.767, 4.571, 11.351], [4.187, 0.811, 5.773], [7.568, 8.087, 5.874], [6.368, 3.982, 7.951], [7.666, 4.291, 5.675], [4.189, 8.808, 11.515], [9.73, 7.758, 7.355], [4.497, 1.146, 11.918], [4.166, 2.169, 7.967], [7.24, 1.895, 11.372], [9.373, 4.705, 7.61], [8.434, 2.537, 12.265], [3.637, 2.36, 12.484], [1.56, 6.637, 14.632], [4.89, 8.663, 6.228], [4.844, 7.608, 17.234], [8.075, 6.721, 11.955], [5.528, 6.277, 10.46], [7.833, 7.415, 10.504], [7.723, 0.607, 10.51], [3.679, 10.112, 8.066], [10.27, 10.38, 7.083], [7.644, 0.383, 8.898], [9.988, 9.17, 8.097], [6.169, 7.696, 6.683], [6.127, 0.39, 8.248], [6.328, 7.589, 9.889], [5.274, 6.224, 12.107], [9.416, 6.224, 5.326], [9.2, 7.764, 5.821], [0.769, 6.357, 11.403], [9.509, 2.339, 15.693], [4.22, 7.453, 12.416], [0.446, 8.988, 11.32], [1.523, 9.526, 10.199], [8.571, 9.499, 8.774], [10.389, 3.931, 8.622], [5.54, 8.846, 10.586], [8.073, 1.798, 8.172], [9.07, 3.549, 9.569], [2.903, 8.747, 10.537], [1.258, 7.761, 13.541], [9.216, 4.729, 5.979], [3.746, 9.859, 6.446], [6.428, 7.874, 8.307], [5.076, 3.48, 5.818], [2.205, 9.547, 5.906], [0.645, 10.102, 5.75], [0.906, 2.618, 6.08], [0.977, 9.071, 8.717], [0.717, 1.18, 5.278], [6.708, 2.957, 10.252], [3.995, 2.358, 6.347], [5.842, 6.102, 6.385], [2.51, 2.918, 5.954], [4.596, 0.791, 8.729], [4.465, 1.006, 10.295], [0.59, 2.769, 7.7], [10.373, 3.712, 5.404], [4.104, 10.145, 12.444], [10.183, 8.895, 5.055], [6.694, 6.743, 12.787], [6.052, 1.433, 12.35], [1.624, 0.623, 10.268], [11.218, 4.067, 23.474], [0.31, 3.784, 11.908], [9.61, 4.475, 19.699], [11.905, 3.66, 16.485], [2.469, -0.068, 23.767], [7.718, 7.84, 24.864], [4.214, 2.593, 24.866], [7.718, 9.314, 23.475], [2.153, 1.297, 19.555], [5.624, 1.357, 17.98], [7.718, 1.341, 23.282], [11.7, 4.131, 19.429], [6.007, 8.037, 21.426], [5.966, 1.297, 25.239], [2.468, 1.302, 25.239], [4.5, 4.899, 16.706], [7.561, 1.621, 21.224], [11.218, 2.595, 24.867], [4.219, 9.317, 23.481], [11.09, 6.964, 21.224], [7.715, 2.592, 24.866], [7.76, 5.628, 19.649], [2.468, 6.55, 25.24], [11.221, 7.844, 24.868], [7.772, 6.945, 21.168], [4.218, 1.344, 23.281], [10.354, 2.323, 20.109], [5.968, -0.07, 23.766], [5.966, 5.178, 23.76], [11.023, 7.582, 17.674], [7.721, 6.59, 23.277], [10.477, 6.499, 19.267], [9.464, 1.297, 25.238], [11.288, 3.508, 14.621], [3.117, -0.33, 15.67], [3.869, 1.868, 21.108], [9.469, 6.547, 25.233], [2.467, 5.183, 23.764], [4.216, 6.829, 21.056], [2.464, 3.744, 25.293], [11.136, -0.367, 20.408], [2.607, 0.204, 21.684], [8.134, 3.322, 20.501], [5.966, 3.738, 25.288], [2.274, 2.841, 18.086], [7.096, 0.619, 19.546], [11.224, 1.346, 23.283], [4.219, 7.842, 24.866], [5.756, 2.671, 21.2], [6.101, 0.029, 21.638], [6.375, 3.13, 18.31], [1.78, 8.978, 18.149], [9.466, 3.739, 25.289], [7.473, 8.393, 19.566], [11.22, 9.316, 23.48], [2.336, 7.973, 20.888], [9.446, 0.755, 21.744], [7.717, 4.064, 23.474], [2.667, 9.704, 19.746], [9.46, 7.991, 21.456], [5.969, 6.545, 25.233], [4.217, 6.594, 23.28], [11.229, 6.596, 23.28], [6.139, 9.626, 17.958], [9.467, 5.179, 23.762], [7.314, 6.926, 17.193], [4.215, 4.066, 23.478], [9.468, -0.072, 23.766], [5.97, 8.987, 25.291], [9.467, 8.988, 25.292], [2.47, 8.992, 25.296], [6.067, 4.35, 19.917], [1.566, 0.299, 15.683], [11.048, 6.746, 15.905], [4.776, 5.862, 19.473], [2.503, 5.43, 21.524], [1.722, 5.141, 14.09], [7.382, 3.993, 15.637], [2.318, 4.143, 20.564], [3.073, 6.969, 15.299], [9.283, 8.758, 17.647], [5.981, 5.486, 21.681], [7.432, 9.123, 15.7], [3.808, 3.87, 12.181], [11.752, 1.15, 17.169], [9.015, 3.702, 17.872], [6.082, 9.47, 20.04], [1.97, 2.692, 21.563], [10.94, 9.551, 15.563], [4.444, 8.574, 19.736], [7.563, 8.569, 17.262], [2.378, 6.333, 17.894], [9.678, 5.355, 21.572], [3.927, 2.024, 17.343], [9.545, 4.161, 14.012], [3.767, 6.401, 16.85], [1.394, 1.504, 14.404], [7.171, 1.364, 16.589], [4.506, 0.501, 19.624], [11.223, 1.25, 21.12], [8.143, 2.862, 16.571], [8.502, 5.171, 11.758], [3.672, 3.47, 19.835]]}, "run_times": ["melt and quench of 2 cells with the learned potential PET-MAD, 64 runs (175 atoms): 2,237 to 7,540 s each on 4 vCPUs (AMD EPYC, Intel Xeon).", "r²SCAN relaxation, 126 runs (175 atoms): 213 to 1,659 s each on 16 vCPUs (AMD EPYC, Intel Xeon).", "HSE06 single point, 3 runs (175 atoms): 982 to 1,616 s each on 16 vCPUs (AMD EPYC, Intel Xeon)."]}